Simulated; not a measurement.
{"formula": "C4H14F5InN2", "space_group": "Ibam", "property": "spin–orbit splittings at the band edges", "method": {"name": "r²SCAN with spin–orbit coupling", "program": "dft", "known_error": "In our tests on 11 semiconductors with no atom heavier than tellurium, r²SCAN's split-off energies were typically 5% under the measured ones (in Carrier and Wei, arXiv:cond-mat/0403409), while its gaps are usually too narrow, and its spin splittings have had only one test against measurement (Sakano et al., arXiv:1205.3005)."}, "notes": ["The bands, and so the gap, were made self-consistent with spin–orbit coupling, with no atom moved.", "The crystal has an inversion, which with time reversal keeps every level twofold, so no band's spins are split.", "Coordinates of k are in the reciprocal axes of the conventional cell.", "The remaining notes are on the crystal's structure and ground state.", "The gap in r²SCAN+rVV10 is typically 20 to 30% too narrow, by our tests."], "values": {"r²SCAN_gap_without_the_coupling_eV": 6.31, "r²SCAN_gap_with_the_coupling_eV": 6.31, "valence_top_at": "near k = (0, 1, 0.17)", "conduction_bottom_at": "Γ", "valence_spin_splitting_meV": 0, "valence_spin_splitting_coefficient_α_eV_Å": 0, "conduction_spin_splitting_meV": 0, "conduction_spin_splitting_coefficient_α_eV_Å": 0}, "structure": {"cell": {"a": 9.047, "b": 11.258, "c": 8.484}, "sites": [["N", "8j", 0.2136, 0.2832, 0], ["H", "8j", 0.205, 0.1929, 0], ["H", "16k", 0.0065, 0.3044, 0.1047], ["H", "16k", 0.1392, 0.4999, 0.1037], ["H", "16k", 0.2302, 0.1896, 0.3991], ["In", "4a", 0, 0, 0.25], ["C", "8j", 0.0641, 0.337, 0], ["C", "8j", 0.0761, 0.4713, 0], ["F", "4c", 0, 0, 0], ["F", "16k", 0.1604, 0.1296, 0.2414]], "relaxed_in": "r²SCAN+rVV10", "starting_structure": "a measured one from the Crystallography Open Database"}, "ground_state": {"method": "r²SCAN+rVV10", "program": "dft", "energy_above_hull_meV_per_atom": 51, "magnetic_order": "none"}, "notes_on_the_results": {"notes": ["Without the coupling, neither edge is a threefold level that lies clear of the other bands, so no split-off energy is given."]}, "run_times": {"this_property": ["r²SCAN single point (52 atoms, 3×3×3 k-mesh): 11 s on 4 vCPUs (AMD EPYC).", "r²SCAN single point (52 atoms, 96 k-points): 11 s on 16 vCPUs (AMD EPYC).", "r²SCAN single point with band energies, 2 runs (52 atoms, 3×3×3 k-mesh): 16 s (bands at 15 k-points) and 18 s (bands at 56 k-points) on 16 vCPUs.", "r²SCAN+SOC single point with band energies (52 atoms, 3×3×3 k-mesh, with a search for the band edges over many further k-points): 22 s on 16 vCPUs (AMD EPYC).", "Together these used 19 vCPU-minutes."]}}